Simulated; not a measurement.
{"subject": "Diffusion of one Si adatom on 4H-SiC(0001), with one H on each top Si atom", "series": ["Adatoms on 4H-SiC(0001), with one H on each top Si atom, in which the adatom changes"], "substrate": "The cell has C₄₈H₂₄Si₄₈ and one adatom, in 10.65 × 10.65 Å at 120°, and is 26.3 Å high. The slab was cut from the bulk crystal, with 4 bilayers and an H-capped back. The lowest bilayer and its H are held. Its lattice constants are r²SCAN+rVV10's. It ends on a hexagonally stacked bilayer, which is one of this polytype's two sorts of terrace. The clean slab was relaxed in each semilocal method, also from one random shake, which found nothing lower by over 0.02 eV.", "method": {"r²SCAN+rVV10": "Plane-wave PAW in the DFT code, with a cutoff of 510 eV (the middle of a smooth one), 2 × 2 k-points centred on Γ, Gaussian smearing of 0.01 eV extrapolated to zero, and a dipole correction. Spin is collinear, with a free moment. Each site and saddle is converged to 0.03 eV/Å on DFT's own forces, and each saddle's DFT curvature along its path is negative or nearly zero, unless a doubt says otherwise. Forces had an SCF tolerance of 1e-6 eV an atom, which is looser than the default. Each energy had the default, and the program's search for lower electronic states.", "rev-vdW-DF2": "Converged in the same way in the same cell, with a cutoff of 510 eV. Its points began at r²SCAN+rVV10's, and it had no search of its own for other sites or paths.", "PBEsol": "Converged in the same way in the same cell, with a cutoff of 510 eV. Its points began at r²SCAN+rVV10's, and it had no search of its own for other sites or paths.", "HSE06+D3(BJ)": "Single points on r²SCAN+rVV10's structures, at 510 eV, with the search for lower electronic states. D3 has its published weights, under which its coefficients can jump along a path, so the barriers are HSE06's without it. Only each route's highest saddle was repeated.", "search": "The learned potential PET-MAD-S v1.6.0, corrected to this case's 50 r²SCAN+rVV10 points, proposed the structures. From 6 unlike places it found 6 sites and traced 14 paths between sites. Exchange with the surface's atoms isn't covered. Every energy here is DFT's, but which sites a saddle joins, and the stability of each point in other directions, rest on that corrected potential. Two uncorrected potentials also relaxed starts on and between the surface's caps. DFT tried 3 proposals of theirs, which gave no site under the lowest until then. One more round let routes stop at minima beneath the surface that lie above the lowest site, and gave no clearly lower route on the corrected potential.", "left_out": "The energies have no zero-point or thermal part, and no spin–orbit coupling. The cell is neutral, and the surface has no defects but those named."}, "known_errors": ["Against 87 measured barriers on flat faces, mostly of metals, r²SCAN+rVV10's median error is 26% (0.08 eV), more often too high than too low, which misses our mark of 20%. Between cases that share an adatom or a substrate and differ by over 0.1 eV, it has the right order in 169 of 186 pairs, with a mean error of 47% of the mean difference. The measurements have errors too, and those of different laboratories sometimes differ severalfold. Only 9 of them aren't on metals (Ge(001), Si(001), TiO2(110), graphene), and there the median error is 31% (0.09 eV), or 26% in PBEsol.", "Against 26 measured adsorption energies of metal atoms, nearly all on metals, r²SCAN+rVV10's median error is 26% (0.53 eV; always guessing the measured median gives 15%), and it binds too strongly in 21. That misses our mark of 10%.", "A harder search from other starts, begun on another potential, was made for 19 random cases of this sort (4 slower ones, on the less symmetric faces above all, had not ended, and may do worse). It changed 1 of 18 barriers by over 0.03 eV (+0.12 eV), and 3 more had a value in only one of the searches. Rearranged structures are only met by chance, and it met one over 0.1 eV below the usual search's lowest in 4 of those cases. In one its lowest site was 0.1 eV (3%) lower.", "Thicker or wider slabs of this sort weren't tried with an adatom."], "meanings": "An adsorption energy is from the clean slab and the free atom, and is negative where the atom binds. A barrier for hopping is the highest saddle on the lowest route that was found from the adatom's lowest site to a copy of it, less that site's energy. A structure counts as rearranged, and not as a site, if an atom of the slab has left its place, or if the adatom lies over 2 Å below where it would touch the slab from above (by covalent radii). Hydrogen isn't counted in that height, and at a site the hydrogens may have turned, and one may have left its atom, by up to 4.2 Å.", "doubts": ["Some of these results are doubtful; see the notes after them."], "energies_eV": {"barrier for hopping, in the easiest direction": {"r²SCAN+rVV10": 1.249, "rev-vdW-DF2": 1.198, "PBEsol": 0.847, "HSE06": 1.258}, "adsorption energy": {"r²SCAN+rVV10": -1.885, "rev-vdW-DF2": -1.959, "PBEsol": -2.103, "HSE06+D3(BJ)": -2.098}, "adsorption energy in the rearranged structure": {"r²SCAN+rVV10": -2.922}}, "agreement_between_methods": ["The barrier for hopping spans 0.411 eV among these 4 methods, or 36% of their mean size.", "The adsorption energy spans 0.218 eV among these 4 methods, or 11% of their mean size.", "They agree on the sign of each energy that more than one of them gives."], "rates_per_second": {"about": "At 25, 100, 250 and 400 °C, for crossing one copy of that saddle from the site that its barrier counts from, by transition-state theory with no tunnelling or recrossing. The prefactors haven't been checked against measurements, and an error of 0.1 eV in a barrier changes a rate 49-fold at 25 °C and 5.6-fold at 400 °C.", "hopping, in the easiest direction": {"prefactor": "6.2e12, 7.8e12, 1.1e13, 1.4e13 (assumed to be kT/h, so these rates may be tenfold off or more)", "r²SCAN+rVV10": "4.8e-9, 1.1e-4, 1.0e1, 6.2e3", "rev-vdW-DF2": "3.5e-8, 5.1e-4, 3.1e1, 1.5e4", "PBEsol": "3.0e-2, 2.8e1, 7.5e4, 6.4e6", "HSE06": "3.4e-9, 7.9e-5, 8.3e0, 5.4e3", "fastest_over_slowest": "8.9e6, 3.6e5, 9.1e3, 1.2e3"}}, "routes_in_r²SCAN+rVV10": {"barrier for hopping, in the easiest direction": "Routes of this height span the whole plane. On the corrected potential one of them has 3 moves, of 0.2, 2.7 and 0.2 Å, and advances by (2.7, -1.5) Å. A move of under 0.3 Å is the surface's own rearrangement, such as a dimer's flip."}, "sites_and_saddles_in_r²SCAN+rVV10": {"lowest site": {"nearest_neighbours_A": "1 H at 1.51, 1 Si at 2.41", "height_over_the_clean_slab's_outermost_atom_A": 0.96, "most_displaced_atom_of_the_slab": "H, by 1.79 Å, with its neighbours 1 Si at 1.51 Å", "adatom's_Bader_charge_e": 0.8, "adatom's_Hirshfeld_moment_muB": 0.0, "highest_filled_and_lowest_empty_level_at_the_sampled_k_points_from_the_vacuum_eV": {"r²SCAN+rVV10": [-5.88, -4.05], "HSE06+D3(BJ)": [-6.13, -3.87]}, "atoms_around_the_adatom_A": "Si 0.00 0.00 0.00; H 0.73 -1.30 0.23; Si 0.08 -0.14 -2.40; H 0.08 2.94 -0.97; H -2.59 1.40 -0.97; H 2.72 1.38 -0.96; H -2.56 -1.66 -0.96; H 2.80 -1.70 -0.97; H 0.07 -3.28 -0.97; C -0.81 1.39 -3.08; C 1.86 -0.15 -3.06; C -0.80 -1.69 -3.06; Si 0.08 2.93 -2.46; Si -2.58 1.39 -2.46; Si 2.74 1.39 -2.46; Si -2.58 -1.68 -2.46; Si 2.75 -1.69 -2.46; Si 0.08 -3.23 -2.46"}, "saddle of the hop": {"energy_over_the_lowest_site_eV": 1.249, "nearest_neighbours_A": "2 H at 1.65, 2 Si at 2.63", "height_over_the_clean_slab's_outermost_atom_A": 0.74, "most_displaced_atom_of_the_slab": "H, by 0.85 Å", "adatom's_Bader_charge_e": 0.66, "adatom's_Hirshfeld_moment_muB": 0.0, "highest_filled_and_lowest_empty_level_at_the_sampled_k_points_from_the_vacuum_eV": {"r²SCAN+rVV10": [-5.44, -3.53], "HSE06+D3(BJ)": [-5.68, -3.32]}, "adatom's_rough_share_of_the_motion_along_the_path": 0.26, "atoms_around_the_adatom_A": "Si 0.00 0.00 0.00; H -0.49 -1.45 -0.59; H 1.51 -0.30 -0.59; Si -1.08 -0.92 -2.22; Si 1.34 0.48 -2.22; H -1.32 2.28 -0.75; H 1.54 -2.67 -0.80; C 0.61 -1.06 -2.95; Si -1.22 2.12 -2.22; C 0.56 2.08 -2.83; C -2.08 0.56 -2.83; Si 1.49 -2.58 -2.28; H 1.47 3.60 -0.72; H -3.85 0.53 -0.72"}, "rearranged structure": {"energy_over_the_lowest_site_eV": -1.037, "nearest_neighbours_A": "2 H at 1.48, 2 Si at 2.45", "height_over_the_clean_slab's_outermost_atom_A": 0.53, "most_displaced_atom_of_the_slab": "H, by 2.46 Å, with its neighbours 1 Si at 1.48 Å", "adatom's_Bader_charge_e": 1.36, "adatom's_Hirshfeld_moment_muB": 0.0, "highest_filled_and_lowest_empty_level_at_the_sampled_k_points_from_the_vacuum_eV": {"r²SCAN+rVV10": [-6.02, -3.23]}, "atoms_around_the_adatom_A": "Si 0.00 0.00 0.00; H 0.62 1.08 0.80; H -0.56 -0.96 0.98; Si -1.22 0.77 -1.98; Si 1.28 -0.66 -1.98; H -1.36 -2.35 -0.58; H 1.40 2.43 -0.61; C 0.50 0.87 -2.74; Si -1.32 -2.28 -2.06; Si 1.38 2.39 -2.09; C -2.18 -0.72 -2.64; C 0.47 -2.24 -2.64; H 1.36 -3.77 -0.53; H -3.94 -0.71 -0.53; C 3.10 -0.71 -2.57; C -2.17 2.33 -2.57; H 4.03 0.89 -0.52; H -1.25 3.93 -0.52"}}, "clean_surface": {"band_edges_on_a_Γ_centred_3x3_mesh_from_the_vacuum_eV": {"r²SCAN+rVV10": [-6.13, -3.29], "HSE06+D3(BJ)": [-6.49, -3.07]}, "the_same_at_the_k_points_of_the_adatom's_runs,_which_can_miss_the_edges": {"r²SCAN+rVV10": [-6.13, -3.29], "HSE06+D3(BJ)": [-6.49, -3.07]}}, "free_atom": {"moment_muB": {"r²SCAN+rVV10": 2.0, "rev-vdW-DF2": 2.0, "PBEsol": 2.0, "HSE06+D3(BJ)": 2.0}}, "notes_on_the_results": {"doubts": ["The search met a structure in which the atom has gone beneath the surface, or displaced or reacted with its atoms, and which is 1.04 eV lower in r²SCAN+rVV10. So any barriers are those of a metastable adatom, and the barrier to that structure, which wasn't calculated, may be lower.", "At the lowest site one Si–H bond has gone from 1.49 to 2.95 Å, with that H 1.51 Å from the adatom. So the adsorption energy includes a partial or whole reaction with the surface, and a hop may break and remake such bonds. Routes on which the atom carries that H away weren't counted, and may be far easier.", "For the saddle of the hop, the program warned in HSE06+D3(BJ) that D3's coefficients switch near this geometry, which affects the adsorption energy."]}, "run_times": ["r²SCAN+rVV10 relaxation of a clean slab (120 atoms): 69 s on 16 vCPUs (AMD EPYC).", "search for sites and paths on the learned potential PET-MAD-S v1.6.0 (121 atoms): 393 s on 16 vCPUs (AMD EPYC).", "r²SCAN+rVV10 single points that steer the search in the DFT code, 15 runs (121 atoms): 77 to 2,121 s each on 16 vCPUs (AMD EPYC, AMD EPYC 9755, Intel Xeon, Intel Xeon 6975P-C).", "search for sites and paths on the learned potential PET-MAD-S v1.6.0, corrected to the DFT points so far, 7 runs (121 atoms): 338 to 3,068 s each on 16 vCPUs (AMD EPYC, Intel Xeon).", "r²SCAN+rVV10 points that settle a minimum, and its search for lower states, in the DFT code, 4 runs (121 atoms): 154 to 733 s each on 16 vCPUs (AMD EPYC, Intel Xeon).", "r²SCAN+rVV10 points that settle a saddle, and its search for lower states, in the DFT code, 4 runs (121 atoms): 234 to 596 s each on 16 vCPUs (AMD EPYC, Intel Xeon).", "search for sites between the caps, on the learned potential PET-MAD-S v1.6.0 (121 atoms): 70 s on 16 vCPUs (AMD EPYC).", "search for sites between the caps, on the learned potential PET-OMat-S v1.0.0 (121 atoms): 51 s on 16 vCPUs (Intel Xeon).", "r²SCAN+rVV10 single point of a clean slab, with the search for lower states, in the DFT code (120 atoms): 82 s on 16 vCPUs (AMD EPYC).", "r²SCAN+rVV10 states of a free atom in the DFT code (1 atoms): 153 s on 8 vCPUs (AMD EPYC).", "r²SCAN+rVV10 single point of a clean slab, for its band edges, in the DFT code (120 atoms): 12 s on one H200.", "rev-vdW-DF2 relaxation of a clean slab, 2 runs (120 atoms): 32 to 186 s each on 16 vCPUs (Intel Xeon, Intel Xeon 6975P-C).", "rev-vdW-DF2 single point of a clean slab, with the search for lower states, in the DFT code (120 atoms): 129 s on 16 vCPUs (Intel Xeon).", "rev-vdW-DF2 states of a free atom in the DFT code (1 atoms): 146 s on 8 vCPUs (AMD EPYC).", "rev-vdW-DF2 points that settle a minimum, and its search for lower states, in the DFT code, 2 runs (121 atoms): 334 to 355 s each on 16 vCPUs (Intel Xeon).", "rev-vdW-DF2 points that settle a saddle, and its search for lower states, in the DFT code (121 atoms): 335 s on 16 vCPUs (Intel Xeon).", "PBEsol relaxation of a clean slab, 2 runs (120 atoms): 14 to 62 s each on 16 vCPUs (AMD EPYC, Intel Xeon 6975P-C).", "PBEsol single point of a clean slab, with the search for lower states, in the DFT code (120 atoms): 102 s on 16 vCPUs (Intel Xeon).", "PBEsol states of a free atom in the DFT code (1 atoms): 57 s on 8 vCPUs (AMD EPYC).", "PBEsol points that settle a minimum, and its search for lower states, in the DFT code, 2 runs (121 atoms): 150 to 172 s each on 16 vCPUs (AMD EPYC, Intel Xeon).", "PBEsol points that settle a saddle, and its search for lower states, in the DFT code (121 atoms): 198 s on 16 vCPUs (Intel Xeon).", "HSE06+D3(BJ) single point of a clean slab, with the search for lower states, in the DFT code (120 atoms): 382 s on 32 vCPUs (AMD EPYC).", "HSE06+D3(BJ) states of a free atom in the DFT code (1 atoms): 137 s on 8 vCPUs (AMD EPYC).", "HSE06+D3(BJ) single point of a clean slab, for its band edges, in the DFT code (120 atoms): 96 s on 32 vCPUs (AMD EPYC 9755).", "HSE06+D3(BJ) single points, with the search for lower states, in the DFT code (121 atoms): 95 s on one H100."]}